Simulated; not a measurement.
{"material": "amorphous Zr₇₄Hf₂₀Si₆ oxide", "family": "amorphous high-κ oxides", "design": {"base": "Zr", "second": "Si", "second_percent": 6, "third": "Hf", "third_percent": 20, "fourth": null, "fourth_percent": 0, "nitrogen": 0}, "nominal_atomic_percent": {"Hf": 6.67, "O": 66.67, "Si": 2.0, "Zr": 24.67}, "method": "One cell of this glass, which learned potentials quenched from the melt and DFT then relaxed. One cell's values scatter about the glass's. Springs kept the hot anions from pairing. So fast a quench leaves more disorder than a real glass has, and the composition may really crystallise or unmix. VASP then calculated the cells in r²SCAN+rVV10 at one k-point, without spin. A cell counts as relaxed if no force is over 0.15 eV/Å. A learned potential proposes how the ions follow a strain or a field, and directions in which it slides are pinned. That can leave one cell's modulus a fifth too high. The moduli are Voigt's averages, an upper bound. Neighbours are counted within 1.32 times the cation's usual distance to its three nearest anions, and their means are over the cations. The mean bond length averages each kind of bond's median. The formation energy is from the elements' crystals and molecules, whose runs had their own cutoff and k-meshes, with no correction. The electrons' responses are plain r²SCAN's. The spectrum is of independent electrons on a finer mesh, with the empty bands raised by HSE06's shift. Tauc's line is fitted where α is 30,000 to 200,000 per cm, and no gap is given where it ends well below the cells' lowest transitions. The index is at 633 nm, from ε∞ in a finite field, with that spectrum's dispersion.", "check_against_measurements": {"summary": "Against measurements on dense films and bulk glasses of oxides and oxynitrides, this method's mean error, and its root-mean-square error in a change, were: density 1% low and 5% (45 cases); Young's modulus 18% low and 21% (29 cases); index 1% high and 3% (34 cases); dielectric constant κ 3% low and 37% (76 cases); Tauc gap 13% low and 23% (31 cases, and 1 with no value). Over amorphous materials of all sorts, they were 1% high and 2% for 50 bond lengths, and 1% high and 13% for 53 coordination numbers. No formation energy or thermal conductivity was compared.", "properties": {"density": {"bar": "met", "least_change_taken_as_resolved": "12%"}, "Young's modulus": {"bar": "missed, with an error in a change of 21% (23% among films), against a bar of 11% and 64% for predicting no change", "least_change_taken_as_resolved": "26%"}, "refractive index": {"bar": "missed, with an error in a change of 4.1% among films, against a bar of 3.5% and 19% for predicting no change", "least_change_taken_as_resolved": "7%"}, "dielectric constant κ": {"bar": "missed, with an error in a change of 37% (45% among films), against a bar of 15% and 90% for predicting no change", "least_change_taken_as_resolved": "57%"}, "Tauc gap": {"bar": "missed, with an error in a change of 23%, against a bar of 9% and 39% for predicting no change", "least_change_taken_as_resolved": "26%"}, "mean bond length": {"bar": "missed, with an error in a change of 2.7% among films, against a bar of 2% and 22% for predicting no change", "least_change_taken_as_resolved": "4%"}, "mean coordination number": {"bar": "missed, with an error in a change of 13% (15% among films), against a bar of 10% and 69% for predicting no change", "least_change_taken_as_resolved": "17%"}}}, "known_limit": "In the comparison with measurements, five of nine films with much La or Zr had a calculated κ of 1.6 to 1.8 times the measured one, though two of LaLuO₃ had a third too little. So a rise in κ that comes from adding either may not be real.", "atoms_in_the_cell": {"Hf": 7, "O": 68, "Si": 2, "Zr": 25}, "density_g_per_cm3": 6.221, "youngs_modulus_gpa": 123.321, "mean_coordination": 6.353, "mean_bond_length_angstrom": 2.111, "formation_energy_ev_per_atom": -3.604, "static_dielectric_constant": 21.042, "refractive_index": 2.159, "tauc_gap_ev": 4.977, "bulk_modulus_gpa": 102.808, "shear_modulus_gpa": 47.428, "electronic_dielectric_constant": 4.505, "hse06_gap_between_levels_at_gamma_ev": 4.649, "failures": [], "structure_from_the_learned_potential": {"cubic_cell_side_angstrom": 10.826, "positions_angstrom": {"Hf": [[4.595, 1.197, 2.251], [0.66, 2.292, 6.546], [10.113, 1.972, 2.887], [6.93, 1.545, 5.066], [6.608, 9.512, 2.668], [2.391, 5.139, 7.454], [10.158, 9.432, 1.618]], "O": [[7.432, 6.756, 9.064], [0.702, 5.893, 2.929], [1.157, 9.983, 9.257], [10.068, 3.871, 6.151], [3.326, 10.768, 10.705], [8.49, 6.727, 0.621], [2.016, 4.498, 10.605], [6.792, 4.253, 8.748], [10.726, 8.115, 8.131], [8.067, 9.229, 8.311], [8.071, 10.066, 1.261], [6.168, 9.818, 9.814], [2.409, 3.663, 6.018], [4.895, 5.707, 3.633], [2.49, 4.361, 3.67], [10.622, 10.673, 3.344], [3.759, 9.564, 4.861], [5.811, 4.687, 6.092], [6.885, 1.841, 9.308], [9.349, 8.465, 6.015], [4.702, 9.943, 2.015], [5.947, 1.516, 0.755], [3.471, 2.247, 0.813], [1.252, 1.746, 9.923], [6.186, 7.996, 3.951], [6.181, 0.599, 3.425], [7.679, 2.675, 6.756], [7.125, 4.274, 0.675], [4.779, 2.04, 5.34], [6.19, 0.023, 6.354], [0.941, 9.684, 5.308], [4.626, 4.6, 0.543], [1.366, 9.749, 1.645], [8.068, 9.649, 4.189], [8.861, 1.36, 4.557], [4.053, 2.155, 8.894], [10.373, 0.668, 1.081], [9.729, 6.073, 4.816], [2.862, 8.072, 10.76], [10.266, 0.621, 6.907], [2.914, 6.1, 1.499], [9.775, 4.009, 3.437], [6.95, 3.342, 4.048], [7.718, 5.723, 3.323], [4.151, 10.217, 7.907], [2.49, 7.818, 3.342], [0.996, 2.74, 1.741], [9.808, 8.893, 10.463], [3.609, 6.037, 5.951], [0.96, 5.983, 6.277], [9.065, 3.216, 9.193], [0.552, 7.462, 1.124], [4.977, 7.441, 9.473], [4.637, 3.212, 2.896], [2.295, 1.021, 6.862], [4.192, 5.052, 8.515], [5.616, 7.788, 6.616], [9.186, 0.607, 9.592], [2.708, 0.796, 2.959], [1.991, 6.53, 8.923], [1.082, 3.644, 8.095], [9.991, 4.642, 0.571], [6.244, 8.208, 1.046], [0.626, 2.373, 4.583], [9.386, 7.926, 2.86], [7.931, 6.094, 6.429], [8.494, 2.241, 1.797], [10.033, 5.608, 8.856]], "Si": [[1.722, 6.926, 2.182], [7.689, 2.891, 8.361]], "Zr": [[4.382, 7.4, 4.711], [5.226, 2.911, 10.227], [10.008, 6.585, 7.064], [9.83, 10.312, 5.165], [1.634, 0.893, 0.96], [8.334, 4.436, 5.188], [8.211, 7.591, 4.587], [7.706, 8.323, 10.363], [2.723, 0.657, 8.904], [5.926, 5.938, 7.627], [9.958, 10.096, 8.481], [0.362, 3.64, 10.002], [6.114, 9.406, 7.787], [4.199, 4.056, 4.908], [4.589, 9.132, 0.069], [2.791, 3.966, 1.701], [6.229, 4.549, 2.416], [0.666, 4.628, 4.621], [9.563, 5.85, 2.189], [3.598, 6.151, 10.239], [0.974, 8.048, 9.876], [8.374, 5.179, 10.06], [8.034, 1.118, 0.29], [4.054, 0.309, 6.081], [1.961, 9.84, 3.682]]}}, "structure_relaxed_by_dft": {"cubic_cell_side_angstrom": 10.766, "positions_angstrom": {"Hf": [[4.559, 1.154, 2.077], [0.68, 2.283, 6.496], [10.049, 1.941, 2.888], [6.881, 1.467, 4.991], [6.552, 9.434, 2.64], [2.39, 5.014, 7.443], [10.088, 9.287, 1.633]], "O": [[7.32, 6.871, 9.012], [0.562, 5.822, 2.871], [1.189, 9.905, 9.404], [10.023, 3.789, 6.105], [3.397, 10.688, 10.7], [8.615, 6.912, 0.574], [2.077, 4.396, 10.502], [6.752, 4.294, 8.79], [0.073, 8.333, 7.892], [8.096, 9.422, 8.343], [8.006, 9.989, 1.232], [6.073, 9.742, 9.748], [2.439, 3.533, 6.026], [4.811, 5.622, 3.628], [2.444, 4.368, 3.692], [10.505, 10.551, 3.328], [3.731, 9.485, 4.801], [5.849, 4.621, 6.045], [6.934, 1.908, 9.251], [9.168, 8.4, 6.027], [4.666, 9.844, 1.98], [5.957, 1.693, 0.705], [3.444, 2.248, 0.696], [1.327, 1.653, 9.815], [6.044, 7.914, 3.844], [6.123, 0.603, 3.326], [7.632, 2.69, 6.712], [7.473, 4.714, 0.981], [4.762, 1.987, 5.327], [6.152, 0.004, 6.333], [0.884, 9.517, 5.266], [4.742, 4.556, 0.592], [1.365, 9.635, 1.677], [7.892, 9.611, 4.25], [8.817, 1.331, 4.52], [4.093, 1.95, 8.678], [10.307, 0.602, 1.107], [9.62, 6.046, 4.862], [2.793, 7.944, 10.675], [10.235, 0.626, 6.846], [2.826, 5.998, 1.491], [9.633, 3.955, 3.425], [6.862, 3.272, 4.03], [7.566, 5.695, 3.485], [4.125, 9.983, 7.823], [2.411, 7.705, 3.347], [0.947, 2.72, 1.606], [9.771, 8.986, 10.364], [3.713, 5.983, 6.089], [0.996, 5.912, 6.23], [9.101, 3.523, 8.979], [0.499, 7.45, 1.119], [4.852, 7.301, 9.24], [4.525, 3.119, 2.883], [2.255, 0.897, 6.823], [4.176, 4.782, 8.568], [5.771, 7.724, 6.451], [9.323, 0.999, 9.551], [2.666, 0.795, 2.864], [2.022, 6.432, 8.824], [1.01, 3.615, 8.09], [10.018, 4.685, 0.504], [6.184, 8.099, 1.006], [0.638, 2.348, 4.506], [9.186, 7.866, 2.912], [7.922, 5.997, 6.58], [8.452, 2.28, 1.735], [10.075, 6.15, 8.966]], "Si": [[1.63, 6.837, 2.171], [7.708, 2.98, 8.305]], "Zr": [[4.306, 7.318, 4.675], [5.121, 2.924, 9.972], [10.022, 6.719, 6.974], [9.748, 10.203, 5.17], [1.613, 0.792, 0.911], [8.215, 4.386, 5.257], [8.003, 7.514, 4.633], [7.696, 8.39, 10.309], [2.73, 0.47, 8.831], [5.844, 5.91, 7.592], [9.984, 10.22, 8.562], [0.389, 3.479, 10.051], [6.129, 9.304, 7.725], [4.186, 3.955, 4.907], [4.525, 8.974, 0.06], [2.771, 3.892, 1.73], [6.163, 4.496, 2.435], [0.582, 4.612, 4.582], [9.303, 5.756, 2.164], [3.568, 6.025, 10.202], [0.861, 7.842, 9.733], [8.416, 5.338, 9.955], [8.012, 1.12, 0.284], [4.034, 0.265, 6.051], [1.939, 9.768, 3.656]]}}, "run_times": ["melt and quench on the learned potential PET-MAD-S 1.6 (with VASP's single points, to correct its pressure), 6 runs (99 to 102 atoms): 6,125 to 12,467 s each on 4 vCPUs (AMD EPYC, Intel Xeon).", "r²SCAN+rVV10 relaxation in VASP, 6 runs (99 to 102 atoms): 270 to 744 s each on 16 vCPUs (AMD EPYC, Intel Xeon).", "r²SCAN response to a field in VASP, 4 runs (99 to 102 atoms): 1,592 to 3,982 s each on 16 vCPUs (AMD EPYC, Intel Xeon).", "r²SCAN+rVV10 force constants in VASP, 4 runs (99 to 102 atoms): 580 to 744 s each on 16 vCPUs (AMD EPYC, Intel Xeon).", "r²SCAN+rVV10 elastic constants in VASP, 6 runs (99 to 102 atoms): 766 to 1,335 s each on 16 vCPUs (AMD EPYC, Intel Xeon).", "HSE06 levels in VASP, 4 runs (99 to 102 atoms): 203 to 303 s each on 16 vCPUs (AMD EPYC, Intel Xeon).", "r²SCAN optical spectrum in VASP, 4 runs (99 to 102 atoms): 577 to 1,104 s each on 16 vCPUs (AMD EPYC)."]}